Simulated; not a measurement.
{"material": "amorphous Ge₈Te₈₀Se₁₂", "family": "selector and phase-change alloys", "design": {"base": "Te", "second": "Se", "second_percent": 12, "third": "Ge", "third_percent": 8, "fourth": null, "fourth_percent": 0}, "nominal_atomic_percent": {"Ge": 8.0, "Se": 12.0, "Te": 80.0}, "method": "One cell of this glass, which learned potentials quenched from the melt and DFT then relaxed. One cell's values scatter about the glass's. The melts were cooled under a load, which was chosen to bring six trial glasses near their measured densities. So fast a quench leaves more disorder than a real glass has, and the composition may really crystallise or unmix. VASP then calculated the cells in r²SCAN+rVV10 at one k-point, without spin. A cell counts as relaxed if no force is over 0.15 eV/Å. A learned potential proposes how the ions follow a strain or a field, and directions in which it slides are pinned. That can leave one cell's modulus a fifth too high. The moduli are Voigt's averages, an upper bound. Neighbours are counted within 0.4 Å of the sum of their covalent radii but not across four-membered rings, and their means are over the atoms. The mean bond length averages each kind of bond's median. The formation energy is from the elements' crystals and molecules, whose runs had their own cutoff and k-meshes, with no correction. The electrons' responses are plain r²SCAN's. The spectrum is of independent electrons on a finer mesh, with the empty bands raised by HSE06's shift. Tauc's line is fitted where α is 100,000 to 400,000 per cm. The index is at 1550 nm, from that spectrum alone. The index leaves out the defects' absorption, below the Tauc gap or under 0.25 eV in r²SCAN. A nearly gapless cell's index can be a fifth from the others'.", "check_against_measurements": {"summary": "Against measurements on chalcogenide films and glasses, this method's mean error, and its root-mean-square error in a change, were: density 3% low and 4% (32 cases, and 1 with no value); Young's modulus 14% low and 20% (32 cases); index 7% high and 11% (18 cases); dielectric constant κ 4% high and 24% (8 cases, and 2 with no value); Tauc gap 22% low and 29% (27 cases). Over amorphous materials of all sorts, they were 1% high and 2% for 50 bond lengths, and 1% high and 13% for 53 coordination numbers. Between like materials the Tauc gap did no better than predicting no change. There were too few cases to judge dielectric constant κ. No formation energy or thermal conductivity was compared.", "properties": {"density": {"bar": "met", "least_change_taken_as_resolved": "10%"}, "Young's modulus": {"bar": "missed, with an error in a change of 20%, against a bar of 13% and 44% for predicting no change", "least_change_taken_as_resolved": "22%"}, "refractive index": {"bar": "missed, with an error in a change of 11%, against a bar of 3.5% and 22% for predicting no change", "least_change_taken_as_resolved": "13%"}, "mean bond length": {"bar": "missed, with an error in a change of 2.7% among films, against a bar of 2% and 22% for predicting no change", "least_change_taken_as_resolved": "4%"}, "mean coordination number": {"bar": "missed, with an error in a change of 13% (15% among films), against a bar of 10% and 69% for predicting no change", "least_change_taken_as_resolved": "17%"}}, "failed": {"Tauc gap, between like materials": "an error in a change of 29%, against a bar of 9% and 24% for predicting no change"}}, "atoms_in_the_cell": {"Ge": 8, "Se": 12, "Te": 80}, "density_g_per_cm3": 5.408, "youngs_modulus_gpa": 18.385, "mean_coordination": 2.36, "mean_bond_length_angstrom": 2.733, "formation_energy_ev_per_atom": 0.072, "bulk_modulus_gpa": 15.577, "shear_modulus_gpa": 7.053, "failures": [], "structure_from_the_learned_potential": {"cubic_cell_side_angstrom": 15.189, "positions_angstrom": {"Ge": [[11.994, 13.882, 9.593], [0.403, 8.153, 3.406], [9.443, 15.008, 1.763], [14.151, 11.125, 1.493], [11.782, 11.11, 11.892], [6.593, 0.846, 0.237], [11.951, 13.38, 2.734], [13.186, 5.676, 4.194]], "Se": [[9.786, 13.659, 3.686], [13.372, 12.745, 11.124], [0.138, 5.798, 3.12], [12.101, 12.657, 7.634], [11.68, 14.958, 0.942], [8.791, 1.973, 2.404], [14.987, 8.899, 1.191], [1.929, 2.932, 0.545], [14.139, 12.131, 14.54], [7.789, 13.935, 0.419], [11.876, 11.087, 2.152], [13.674, 13.88, 4.203]], "Te": [[12.265, 5.989, 0.0], [10.792, 3.626, 12.003], [6.563, 0.969, 9.274], [8.761, 2.245, 8.133], [3.657, 7.223, 14.858], [0.541, 12.533, 2.97], [1.575, 13.05, 12.999], [3.649, 13.052, 11.01], [7.053, 14.432, 5.408], [3.437, 14.531, 0.781], [8.928, 10.688, 5.184], [10.919, 9.424, 10.111], [6.265, 8.765, 1.916], [8.589, 8.579, 3.376], [10.081, 6.409, 6.352], [5.398, 3.02, 5.395], [1.035, 0.778, 13.068], [0.311, 2.057, 2.301], [0.524, 14.29, 7.235], [14.805, 6.386, 13.31], [13.711, 5.528, 6.756], [2.698, 3.652, 9.154], [3.418, 0.658, 9.983], [8.347, 2.704, 14.817], [5.752, 5.741, 13.795], [11.967, 7.876, 3.557], [14.286, 9.092, 9.581], [0.972, 11.872, 8.607], [5.028, 0.957, 2.346], [10.294, 14.847, 12.922], [5.71, 4.136, 0.897], [12.002, 1.534, 6.815], [10.201, 5.456, 2.017], [1.504, 7.69, 7.346], [14.329, 2.861, 6.219], [10.1, 12.117, 13.593], [3.176, 13.109, 5.241], [12.781, 7.495, 11.435], [0.595, 0.432, 9.692], [2.997, 8.626, 3.665], [8.333, 12.055, 9.143], [11.803, 3.653, 3.335], [4.937, 15.091, 7.178], [1.777, 8.725, 10.261], [7.876, 9.649, 7.6], [10.221, 6.36, 13.319], [5.128, 7.054, 10.38], [4.996, 1.053, 13.358], [3.15, 4.882, 1.792], [2.465, 10.688, 1.349], [8.324, 1.871, 5.367], [10.943, 5.272, 8.831], [1.946, 1.153, 4.302], [13.355, 0.337, 12.835], [1.651, 9.88, 12.908], [0.098, 3.848, 12.3], [4.38, 9.333, 13.063], [4.816, 12.171, 1.377], [7.908, 7.619, 10.86], [9.949, 9.041, 14.65], [7.311, 9.785, 14.641], [6.885, 10.757, 11.326], [6.077, 13.255, 12.387], [6.998, 2.669, 12.219], [2.787, 4.45, 11.83], [3.628, 6.738, 5.862], [5.455, 11.58, 4.865], [12.631, 2.819, 13.984], [6.504, 5.272, 4.176], [9.532, 14.566, 10.271], [13.927, 9.151, 5.119], [2.566, 3.736, 5.436], [13.448, 9.77, 13.376], [8.471, 4.942, 9.941], [5.065, 10.153, 7.286], [12.725, 1.225, 9.524], [2.03, 10.523, 6.366], [5.171, 4.879, 8.514], [7.345, 6.515, 6.576], [9.711, 13.517, 6.942]]}}, "structure_relaxed_by_dft": {"cubic_cell_side_angstrom": 15.332, "positions_angstrom": {"Ge": [[12.044, 14.003, 9.8], [0.404, 8.184, 3.382], [9.571, 15.168, 1.799], [14.331, 11.248, 1.482], [11.884, 11.178, 12.08], [6.688, 0.881, 0.262], [12.142, 13.554, 2.748], [13.336, 5.696, 4.238]], "Se": [[10.004, 13.909, 3.769], [13.442, 12.861, 11.335], [0.071, 5.835, 3.011], [12.206, 12.739, 7.835], [11.754, 15.03, 0.852], [8.995, 2.057, 2.346], [15.116, 8.992, 1.195], [1.872, 2.838, 0.444], [14.298, 12.198, 14.662], [7.874, 14.117, 0.478], [12.085, 11.239, 2.259], [13.937, 14.166, 4.073]], "Te": [[12.414, 5.969, 15.289], [10.972, 3.683, 12.048], [6.621, 1.248, 9.408], [8.996, 2.046, 8.107], [3.641, 7.005, 14.696], [0.659, 12.693, 2.841], [1.746, 13.39, 13.124], [3.693, 13.266, 11.087], [7.073, 14.505, 5.534], [3.544, 14.78, 0.65], [8.958, 10.738, 5.208], [10.939, 9.597, 10.262], [6.399, 8.607, 1.886], [8.615, 8.528, 3.493], [10.115, 6.462, 6.304], [5.229, 3.068, 5.479], [1.104, 0.905, 13.202], [0.307, 1.89, 2.217], [0.518, 14.478, 7.307], [14.816, 6.433, 13.412], [14.012, 5.498, 6.776], [2.764, 3.669, 9.268], [3.529, 0.926, 10.083], [8.457, 2.776, 15.116], [6.08, 5.707, 14.16], [12.082, 7.892, 3.638], [14.494, 9.326, 9.733], [0.96, 12.068, 8.748], [5.081, 1.015, 2.397], [10.471, 14.894, 13.115], [5.624, 4.022, 1.06], [12.088, 1.482, 7.075], [10.384, 5.5, 2.098], [1.467, 7.91, 7.618], [14.382, 2.78, 6.245], [10.135, 12.164, 13.757], [3.209, 13.415, 5.412], [12.831, 7.659, 11.433], [0.691, 0.524, 9.696], [2.959, 8.656, 3.708], [8.182, 12.157, 9.006], [11.969, 3.658, 3.403], [5.01, 15.087, 7.358], [1.771, 9.076, 10.62], [7.859, 9.689, 7.581], [10.312, 6.39, 13.482], [5.186, 7.076, 10.129], [5.081, 1.182, 13.528], [3.031, 4.869, 1.638], [2.53, 10.783, 1.284], [8.196, 1.829, 5.485], [11.094, 5.432, 8.786], [2.041, 1.237, 4.239], [13.587, 0.35, 12.961], [1.813, 10.131, 13.3], [0.03, 3.93, 12.363], [4.459, 9.321, 13.122], [4.816, 12.374, 1.287], [7.861, 7.328, 11.11], [10.116, 9.017, 14.968], [7.524, 9.865, 14.977], [6.841, 10.772, 11.328], [6.228, 13.249, 12.317], [6.82, 3.112, 12.481], [2.682, 4.863, 11.767], [3.422, 6.862, 5.984], [5.367, 11.713, 4.868], [12.784, 2.856, 14.069], [6.52, 5.243, 4.262], [9.551, 14.561, 10.497], [14.11, 9.1, 5.176], [2.48, 3.939, 5.347], [13.614, 9.817, 13.472], [8.684, 4.861, 9.964], [4.96, 10.21, 7.204], [12.923, 1.173, 9.775], [2.03, 10.714, 6.558], [5.322, 4.851, 8.451], [7.366, 6.475, 6.658], [9.843, 13.458, 7.043]]}}, "run_times": ["melt and quench on a learned NEP in LAMMPS, and an anneal on PET-MAD-S 1.6, 6 runs (100 atoms): 1,031 to 1,220 s each on 4 vCPUs (AMD EPYC).", "r²SCAN+rVV10 relaxation in VASP, 6 runs (100 atoms): 1,023 to 3,038 s each on 16 vCPUs (AMD EPYC, Intel Xeon).", "r²SCAN response to a field in VASP, with no result, 3 runs: 105 to 199 s each on 16 vCPUs (AMD EPYC).", "r²SCAN+rVV10 elastic constants in VASP, 6 runs (100 atoms): 1,002 to 1,690 s each on 16 vCPUs (AMD EPYC, Intel Xeon).", "HSE06 levels in VASP, 4 runs (100 atoms): 256 to 334 s each on 16 vCPUs (AMD EPYC).", "r²SCAN optical spectrum in VASP, 4 runs (100 atoms): 666 to 953 s each on 16 vCPUs (AMD EPYC, Intel Xeon).", "r²SCAN response to a field in VASP (100 atoms): 8,457 s on 16 vCPUs (AMD EPYC)."]}